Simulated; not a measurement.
{"subject": "A step of wet etching: the Ge–O bond of Ge(OH)₃–OGe(OH)₃, attacked in water by two HF, with 3 further water molecules", "context": "The cluster is a free molecule that stands for one site of GeO₂, with no lattice to hold it. The etchant is met in concentrated HF. Clusters and etchants are crossed systematically, so this needn't be a workable etch, and one step's rate isn't a film's etch rate.", "cluster_smiles": "[OH][Ge]([OH])([OH])[O:2][Ge:1]([OH])([OH])[OH]", "etchant_smiles": "[FH:3].F", "numbered_atoms": "1 is the centre, 2 leaves it, and 3 or an atom like it attacks. Protons on N, O, S and halogens are free to move, so the names are of the starting forms.", "total_charge": 0, "method": {"search": "A learned potential (OrbMol-v2), with a correction for the solvent that we fitted to DFT, searched at random for the complexes, intermediates and saddles, with protons passing directly or by way of the other molecules. It kept only paths on which the named etchant breaks the named bond, though a water may bind the centre too, and which leave the cluster's other bonds whole. So an attack by another of the molecules, on another bond or on a capping group may be faster. Most of that search ran on a quicker network that we taught to copy the potential, which then refined the lowest. All structures are closed shells, so no path by way of radicals, or of the solid's own electrons and holes, was searched.", "structures_and_vibrations": "B3LYP-D4 in PySCF, in a C-PCM continuum of water with SMD's radii (but at least 2 Å for metals), then converged the lowest candidates, followed each saddle downhill to both its ends by relaxations in short steps, and gave the vibrations, by differences of its forces. Its basis is def2-SVP on H to F, and def2-TZVP on heavier atoms without the main groups' f functions, with diffuse functions on N, chalcogens and halogens. Every structure, vibration and energy here is from DFT or beyond. ", "energies": "Final energies are single points by PySCF, in the def2-TZVPD basis with density fitting, in SMD's continuum of water at 25 °C, with SMD18's radii for Br and I and at least 2 Å for each metal. Elements past Kr have def2's scalar-relativistic core potentials, and there is no other relativity, no spin–orbit coupling and no counterpoise correction. The second continuum is C-PCM, with 1.2 times the van der Waals radii (1.32 Å for H, and at least 2.4 Å for metals) and no surface tensions. The values in a vacuum are on the same structures. There most ions with two or more negative charges don't bind their last electrons, which only the basis holds in. CCSD(T) is a composite estimate of its basis limit in a vacuum, with ωB97M-V's solvation energy added: Hartree–Fock in quadruple zeta, MP2's correlation extrapolated from triple and quadruple zeta (both by PySCF), and Psi4's DLPNO-CCSD(T) less its local MP2 in triple zeta, with its normal cut-offs, but for a tight one on pairs and looser ones on triples. The bases are jun-cc-pV(n+d)Z for H, B to F and Al to Cl, cc-pwCVnZ for the d block, and aug-cc-pwCVnZ less its highest diffuse shell for the heavier p block, with core potentials from Cu on. The d block's outer cores and the heavier p block's d shells are correlated, and other cores are frozen. On 14 small reactions of ours, the local approximation was 0.014 eV (0.6% of their mean size) from canonical CCSD(T) on average, and at most 0.04 eV (3%), and bound every complex a little too weakly.", "charges_and_bond_orders": "Charges, Wiberg's bond orders (both in intrinsic atomic orbitals) and frontier levels are ωB97M-V's in SMD. Atoms are numbered by their lines in that point's own structure, and angles are in degrees.", "free_energies": "A free energy adds to each method's energy the zero-point and thermal terms of a rigid rotor and harmonic oscillator, with Grimme's free-rotor entropy for soft modes, at 1 mol/L. Each state is the lowest arrangement that was found for it, with no symmetry number or entropy of conformers, so values are for one bond. Changes of conformer and of hydrogen bonds, the moves of protons away from an intermediate's centre or within the reactants' and products' complexes, and a metal's uptake of water are all taken to be fast.", "barriers_and_rates": "The barrier is the largest rise in free energy along the path, from the separate reactants, their complex, or any intermediate that is reached before that rise's top. B3LYP-D4, with estimated thermal terms, judges which minima off the path are so reached. But where such a minimum seemed deep enough to raise the barrier, and its way in lay within about 30 kJ/mol of that top, ωB97M-V at 25 °C settles it for all methods. Every method's barrier is along the path that is lowest by ωB97M-V, which needn't be its own lowest. Rates are Eyring's, with no tunnelling or recrossing. The continuum is that of pure water at 25 °C at every temperature, which is a rough stand-in for a hot or concentrated bath, and its own entropy is counted in the energy. Bringing molecules together costs a gas's entropy here, so a barrier from the separate reactants probably grows too fast with temperature, by roughly 15 kJ/mol in 100 K, and these rates give no reliable activation energy."}, "known_errors": "These calculations missed their check against measurements, in every method. On 31 measured rates of molecules in water, ωB97M-V's barriers are 13 kJ/mol (17%) off on average, which is over a hundredfold in rate. It orders 49 of 53 clearly different pairs of molecules' rates rightly, but its differences are about as far off as the measured ones are large. Against 19 etch rates of Si, Ge and their compounds, each taken as one site's barrier, it's 27 kJ/mol (30%) off, and orders only 16 of 21 clear pairs rightly, so it doesn't predict selectivities. Its 22 activation energies are 30 kJ/mol (51%) too low on average. No molecule tested an oxidation, fluoride's attack on Si, or any bond of Si or Ge but Si–O, and nothing tested HfO₂, ZrO₂, a low-k film or any III–V compound but AlN. In our own tests, three new searches in place of the one, with an earlier and less thorough way of following them up, moved 102 barriers by 4 kJ/mol (6%) on average, 13 of them by over 10, and by at most 26. Converging and vibrating the structures again in a triple-zeta basis on every atom moved 21 smaller cases' barriers by 1.2 kJ/mol (1.4%) on average, and by at most 4. The forces leave out the grid's response. Adding it, on a finer grid, moved 34 structures' free energies by 0.3 kJ/mol on average (0.4% of a typical barrier), and by at most 3.", "separate_reactants": {"about": "The zero of every level is the cluster alone at 1 mol/L, and the etchant together with its waters at 1 mol/L, each in the continuum. That leaves out the coming together of HF and HF from a dilute bath, whose free energy is +4 kJ/mol by ωB97M-V at 1 mol/L, from three waters round each.", "cluster": {"centre": "Ge6", "centre's_charge": 1.8, "centre's_neighbours": [{"atoms": "Ge6–O5", "group": "O(Ge), which leaves", "length_ang": 1.78, "bond_order": 0.73, "charge": -0.94, "hydrogen_bonds_accepted": 0}, {"atoms": "Ge6–O7", "group": "OH", "length_ang": 1.769, "bond_order": 0.79, "charge": -0.87, "hydrogen_bonds_accepted": 0, "angle_from_the_leaving_atom": 110}, {"atoms": "Ge6–O8", "group": "OH", "length_ang": 1.774, "bond_order": 0.78, "charge": -0.88, "hydrogen_bonds_accepted": 0, "angle_from_the_leaving_atom": 110}, {"atoms": "Ge6–O9", "group": "OH", "length_ang": 1.768, "bond_order": 0.79, "charge": -0.87, "hydrogen_bonds_accepted": 0, "angle_from_the_leaving_atom": 111}], "highest_filled_eV": -11.494, "lowest_empty_eV": 0.254}, "etchant_with_its_waters": {"molecules": "2 HF + 3 H₂O", "highest_filled_eV": -11.835}}, "mechanism": "associative: the centre takes a new group, and the bond breaks afterwards", "lowest_path_found": [{"point": "the reactants' complex", "molecules": "Ge₂H₆O₇ + HF₂⁻ + H₃O⁺ + 2 H₂O", "free_energy_at_25_C_kJ_per_mol": {"ωB97M-V": 19.5, "PBE0-D3(BJ)": 12.5, "r²SCAN-D4": 7.7, "LC-ωPBE-D3(BJ)": 21.5}, "energy_without_thermal_terms_by_ωB97M-V_kJ_per_mol": -62.8, "centre": "Ge6", "centre's_charge": 1.79, "centre's_neighbours": [{"atoms": "Ge6–O5", "group": "O(Ge), which leaves", "length_ang": 1.768, "bond_order": 0.75, "charge": -0.93, "hydrogen_bonds_accepted": 0}, {"atoms": "Ge6–O7", "group": "OH", "length_ang": 1.769, "bond_order": 0.79, "charge": -0.86, "hydrogen_bonds_accepted": 0, "angle_from_the_leaving_atom": 107}, {"atoms": "Ge6–O8", "group": "OH", "length_ang": 1.782, "bond_order": 0.75, "charge": -0.84, "hydrogen_bonds_accepted": 1, "angle_from_the_leaving_atom": 107}, {"atoms": "Ge6–O9", "group": "OH", "length_ang": 1.77, "bond_order": 0.78, "charge": -0.85, "hydrogen_bonds_accepted": 1, "angle_from_the_leaving_atom": 113}]}, {"point": "saddle 1", "what": "Between the two ends of its descents, Ge6–F10 forms, H21 moves from F10 to O14 and H22 moves from F11 to O12.", "unstable_mode_per_cm": "146i", "that_mode_mostly_changes": ["Ge6–F10", "F10–H21"], "free_energy_at_25_C_kJ_per_mol": {"ωB97M-V": 35.3, "PBE0-D3(BJ)": 35.2, "r²SCAN-D4": 20.5, "LC-ωPBE-D3(BJ)": 39.8, "ωB97M-V in C-PCM": 49.8}, "energy_without_thermal_terms_by_ωB97M-V_kJ_per_mol": -39.6, "centre": "Ge6", "centre's_charge": 1.76, "centre's_neighbours": [{"atoms": "Ge6–O5", "group": "O(Ge), which leaves", "length_ang": 1.797, "bond_order": 0.68, "charge": -0.92, "hydrogen_bonds_accepted": 1}, {"atoms": "Ge6–O7", "group": "OH", "length_ang": 1.775, "bond_order": 0.79, "charge": -0.86, "hydrogen_bonds_accepted": 0, "angle_from_the_leaving_atom": 111}, {"atoms": "Ge6–O8", "group": "OH", "length_ang": 1.775, "bond_order": 0.78, "charge": -0.86, "hydrogen_bonds_accepted": 0, "angle_from_the_leaving_atom": 115}, {"atoms": "Ge6–O9", "group": "OH", "length_ang": 1.807, "bond_order": 0.69, "charge": -0.85, "hydrogen_bonds_accepted": 1, "angle_from_the_leaving_atom": 104}, {"atoms": "Ge6–F10", "group": "F", "length_ang": 2.339, "bond_order": 0.18, "charge": -0.61, "hydrogen_bonds_accepted": 1, "angle_from_the_leaving_atom": 84}], "other_changing_bonds": [{"atoms": "F10–H21", "length_ang": 1.235, "bond_order": 0.33}, {"atoms": "F11–H22", "length_ang": 1.101, "bond_order": 0.45}, {"atoms": "O12–H22", "length_ang": 1.259, "bond_order": 0.37}, {"atoms": "O14–H21", "length_ang": 1.128, "bond_order": 0.5}]}, {"point": "intermediate 1", "what": "an adduct", "molecules": "Ge₂H₆O₇F⁻ + HF + H₃O⁺ + 2 H₂O", "free_energy_at_25_C_kJ_per_mol": {"ωB97M-V": 15.9, "PBE0-D3(BJ)": 16.4, "r²SCAN-D4": 4.4, "LC-ωPBE-D3(BJ)": 20.0, "ωB97M-V in C-PCM": 17.5}, "energy_without_thermal_terms_by_ωB97M-V_kJ_per_mol": -64.5, "centre": "Ge6", "centre's_charge": 1.77, "centre's_neighbours": [{"atoms": "Ge6–O5", "group": "O(Ge), which leaves", "length_ang": 1.886, "bond_order": 0.54, "charge": -0.94, "hydrogen_bonds_accepted": 1}, {"atoms": "Ge6–O7", "group": "OH", "length_ang": 1.809, "bond_order": 0.7, "charge": -0.86, "hydrogen_bonds_accepted": 1, "angle_from_the_leaving_atom": 92}, {"atoms": "Ge6–O8", "group": "OH", "length_ang": 1.826, "bond_order": 0.65, "charge": -0.81, "hydrogen_bonds_accepted": 1, "angle_from_the_leaving_atom": 89}, {"atoms": "Ge6–O9", "group": "OH", "length_ang": 1.796, "bond_order": 0.74, "charge": -0.88, "hydrogen_bonds_accepted": 0, "angle_from_the_leaving_atom": 92}, {"atoms": "Ge6–F11", "group": "F", "length_ang": 1.861, "bond_order": 0.49, "charge": -0.65, "hydrogen_bonds_accepted": 0, "angle_from_the_leaving_atom": 178}]}, {"point": "saddle 2", "what": "Between the two ends of its descents, H22 moves from O14 to O5.", "unstable_mode_per_cm": "457i", "that_mode_mostly_changes": ["O14–H22", "O5–H22"], "free_energy_at_25_C_kJ_per_mol": {"ωB97M-V": 15.6, "PBE0-D3(BJ)": 15.3, "r²SCAN-D4": 2.9, "LC-ωPBE-D3(BJ)": 20.5, "ωB97M-V in C-PCM": 13.0}, "energy_without_thermal_terms_by_ωB97M-V_kJ_per_mol": -58.0, "note": "By ωB97M-V, with the thermal terms, it lies under a neighbouring minimum, and so is no barrier from that side.", "centre": "Ge6", "centre's_charge": 1.79, "centre's_neighbours": [{"atoms": "Ge6–O5", "group": "OH(Ge), which leaves", "length_ang": 1.949, "bond_order": 0.46, "charge": -0.84, "hydrogen_bonds_accepted": 0}, {"atoms": "Ge6–O7", "group": "OH", "length_ang": 1.799, "bond_order": 0.71, "charge": -0.84, "hydrogen_bonds_accepted": 1, "angle_from_the_leaving_atom": 89}, {"atoms": "Ge6–O8", "group": "OH", "length_ang": 1.802, "bond_order": 0.7, "charge": -0.83, "hydrogen_bonds_accepted": 1, "angle_from_the_leaving_atom": 88}, {"atoms": "Ge6–O9", "group": "OH", "length_ang": 1.798, "bond_order": 0.72, "charge": -0.84, "hydrogen_bonds_accepted": 1, "angle_from_the_leaving_atom": 89}, {"atoms": "Ge6–F11", "group": "F", "length_ang": 1.854, "bond_order": 0.5, "charge": -0.64, "hydrogen_bonds_accepted": 0, "angle_from_the_leaving_atom": 179}], "other_changing_bonds": [{"atoms": "O5–H22", "length_ang": 1.162, "bond_order": 0.46}, {"atoms": "O14–H22", "length_ang": 1.265, "bond_order": 0.37}]}, {"point": "intermediate 2", "what": "an adduct", "molecules": "Ge₂H₇O₇F + F⁻ + H₃O⁺ + 2 H₂O", "free_energy_at_25_C_kJ_per_mol": {"ωB97M-V": 15.0, "PBE0-D3(BJ)": 17.3, "r²SCAN-D4": 1.1, "LC-ωPBE-D3(BJ)": 19.4, "ωB97M-V in C-PCM": 17.7}, "energy_without_thermal_terms_by_ωB97M-V_kJ_per_mol": -62.8, "centre": "Ge6", "centre's_charge": 1.79, "centre's_neighbours": [{"atoms": "Ge6–O5", "group": "OH(Ge), which leaves", "length_ang": 1.963, "bond_order": 0.43, "charge": -0.82, "hydrogen_bonds_accepted": 0}, {"atoms": "Ge6–O7", "group": "OH", "length_ang": 1.811, "bond_order": 0.68, "charge": -0.82, "hydrogen_bonds_accepted": 1, "angle_from_the_leaving_atom": 88}, {"atoms": "Ge6–O8", "group": "OH", "length_ang": 1.795, "bond_order": 0.72, "charge": -0.85, "hydrogen_bonds_accepted": 1, "angle_from_the_leaving_atom": 86}, {"atoms": "Ge6–O9", "group": "OH", "length_ang": 1.786, "bond_order": 0.76, "charge": -0.87, "hydrogen_bonds_accepted": 0, "angle_from_the_leaving_atom": 88}, {"atoms": "Ge6–F10", "group": "F", "length_ang": 1.843, "bond_order": 0.51, "charge": -0.63, "hydrogen_bonds_accepted": 0, "angle_from_the_leaving_atom": 179}], "imaginary_modes_counted_as_real_per_cm": ["12i"]}, {"point": "saddle 3", "what": "Between the two ends of its descents, Ge6–O5 breaks.", "unstable_mode_per_cm": "58i", "that_mode_mostly_changes": ["O5–Ge6"], "free_energy_at_25_C_kJ_per_mol": {"ωB97M-V": 26.2, "PBE0-D3(BJ)": 25.8, "r²SCAN-D4": 16.5, "LC-ωPBE-D3(BJ)": 31.0, "ωB97M-V in C-PCM": 29.9}, "energy_without_thermal_terms_by_ωB97M-V_kJ_per_mol": -52.9, "centre": "Ge6", "centre's_charge": 1.82, "centre's_neighbours": [{"atoms": "Ge6–O5", "group": "OH(Ge), which leaves", "length_ang": 2.634, "bond_order": 0.12, "charge": -0.85, "hydrogen_bonds_accepted": 0}, {"atoms": "Ge6–O7", "group": "OH", "length_ang": 1.75, "bond_order": 0.84, "charge": -0.87, "hydrogen_bonds_accepted": 0, "angle_from_the_leaving_atom": 83}, {"atoms": "Ge6–O8", "group": "OH", "length_ang": 1.793, "bond_order": 0.7, "charge": -0.81, "hydrogen_bonds_accepted": 2, "angle_from_the_leaving_atom": 83}, {"atoms": "Ge6–O9", "group": "OH", "length_ang": 1.767, "bond_order": 0.79, "charge": -0.85, "hydrogen_bonds_accepted": 0, "angle_from_the_leaving_atom": 75}, {"atoms": "Ge6–F10", "group": "F", "length_ang": 1.773, "bond_order": 0.6, "charge": -0.59, "hydrogen_bonds_accepted": 0, "angle_from_the_leaving_atom": 173}]}, {"point": "the products' complex", "molecules": "GeH₃O₃F₂⁻ + GeH₄O₄ + H₃O⁺ + 2 H₂O", "free_energy_at_25_C_kJ_per_mol": {"ωB97M-V": -2.0, "PBE0-D3(BJ)": 1.9, "r²SCAN-D4": -12.8, "LC-ωPBE-D3(BJ)": 6.4, "ωB97M-V in C-PCM": 8.2}, "energy_without_thermal_terms_by_ωB97M-V_kJ_per_mol": -90.1, "centre": "Ge6", "centre's_charge": 1.8, "centre's_neighbours": [{"atoms": "Ge6–O5", "group": "OH(Ge), which leaves", "length_ang": 3.95, "bond_order": 0, "charge": -0.86, "hydrogen_bonds_accepted": 1}, {"atoms": "Ge6–O7", "group": "OH", "length_ang": 1.794, "bond_order": 0.72, "charge": -0.85, "hydrogen_bonds_accepted": 1}, {"atoms": "Ge6–O8", "group": "OH", "length_ang": 1.79, "bond_order": 0.76, "charge": -0.87, "hydrogen_bonds_accepted": 0}, {"atoms": "Ge6–O9", "group": "OH", "length_ang": 1.822, "bond_order": 0.66, "charge": -0.82, "hydrogen_bonds_accepted": 1}, {"atoms": "Ge6–F10", "group": "F", "length_ang": 1.826, "bond_order": 0.51, "charge": -0.64, "hydrogen_bonds_accepted": 0}, {"atoms": "Ge6–F11", "group": "F", "length_ang": 1.899, "bond_order": 0.44, "charge": -0.61, "hydrogen_bonds_accepted": 1}]}], "barrier": {"at_25_C_kJ_per_mol": {"ωB97M-V": 35.3, "PBE0-D3(BJ)": 35.2, "r²SCAN-D4": 20.5, "LC-ωPBE-D3(BJ)": 39.8, "ωB97M-V in C-PCM": 49.8}, "range_over_the_methods_kJ_per_mol": 29.3, "that_range_as_percent_of_ωB97M-V's_barrier": 83, "by_ωB97M-V_it_runs": "from the separate reactants to saddle 1", "its_parts_by_ωB97M-V_kJ_per_mol": {"energy_in_a_vacuum": -63.3, "the_continuum": 23.7, "zero_point_energy": 10.2, "thermal_enthalpy": -6.0, "minus_T_times_entropy": 70.7}, "the_same_rise_by_the_structures'_B3LYP-D4_kJ_per_mol": 26.7}, "rates": [{"celsius": 25, "barrier_by_ωB97M-V_kJ_per_mol": 35.3, "log10_of_the_rate_per_second_with_1_mol_per_L_of_etchant_with_its_parts_together": {"ωB97M-V": 6.6, "PBE0-D3(BJ)": 6.6, "r²SCAN-D4": 9.2, "LC-ωPBE-D3(BJ)": 5.8, "ωB97M-V in C-PCM": 4.1}}, {"celsius": 80, "barrier_by_ωB97M-V_kJ_per_mol": 48.4, "log10_of_the_rate_per_second_with_1_mol_per_L_of_etchant_with_its_parts_together": {"ωB97M-V": 5.7, "PBE0-D3(BJ)": 5.7, "r²SCAN-D4": 7.9, "LC-ωPBE-D3(BJ)": 5.0, "ωB97M-V in C-PCM": 3.6}}], "another_path": {"mechanism": "associative: the centre takes a new group, and the bond breaks afterwards", "points": ["the reactants' complex", {"point": "saddle 4", "what": "Between the two ends of its descents, Ge6–F11 forms, H18 moves from O12 to O7 and H22 moves from F11 to F10.", "unstable_mode_per_cm": "132i", "that_mode_mostly_changes": ["Ge6–F11"], "free_energy_at_25_C_kJ_per_mol": {"ωB97M-V": 43.3, "PBE0-D3(BJ)": 43.3, "r²SCAN-D4": 33.8, "LC-ωPBE-D3(BJ)": 46.9, "ωB97M-V in C-PCM": 54.5}, "energy_without_thermal_terms_by_ωB97M-V_kJ_per_mol": -24.1, "centre": "Ge6", "centre's_charge": 1.77, "centre's_neighbours": [{"atoms": "Ge6–O5", "group": "O(Ge), which leaves", "length_ang": 1.774, "bond_order": 0.73, "charge": -0.93, "hydrogen_bonds_accepted": 0}, {"atoms": "Ge6–O7", "group": "OH", "length_ang": 1.813, "bond_order": 0.67, "charge": -0.83, "hydrogen_bonds_accepted": 1, "angle_from_the_leaving_atom": 101}, {"atoms": "Ge6–O8", "group": "OH", "length_ang": 1.776, "bond_order": 0.78, "charge": -0.87, "hydrogen_bonds_accepted": 0, "angle_from_the_leaving_atom": 118}, {"atoms": "Ge6–O9", "group": "OH", "length_ang": 1.777, "bond_order": 0.78, "charge": -0.86, "hydrogen_bonds_accepted": 0, "angle_from_the_leaving_atom": 111}, {"atoms": "Ge6–F11", "group": "F", "length_ang": 2.432, "bond_order": 0.15, "charge": -0.61, "hydrogen_bonds_accepted": 1, "angle_from_the_leaving_atom": 82}], "other_changing_bonds": [{"atoms": "O7–H18", "length_ang": 1.475, "bond_order": 0.21}, {"atoms": "F10–H22", "length_ang": 1.111, "bond_order": 0.44}, {"atoms": "F11–H22", "length_ang": 1.174, "bond_order": 0.38}, {"atoms": "O12–H18", "length_ang": 1.046, "bond_order": 0.61}], "other_imaginary_modes_counted_as_real_per_cm": ["55i"]}, {"point": "intermediate 3", "what": "an adduct", "molecules": "Ge₂H₇O₇F + HF + 3 H₂O", "free_energy_at_25_C_kJ_per_mol": {"ωB97M-V": 4.0, "PBE0-D3(BJ)": 11.4, "r²SCAN-D4": 0.6, "LC-ωPBE-D3(BJ)": 11.2, "ωB97M-V in C-PCM": 9.2}, "energy_without_thermal_terms_by_ωB97M-V_kJ_per_mol": -76.0, "centre": "Ge6", "centre's_charge": 1.78, "centre's_neighbours": [{"atoms": "Ge6–O5", "group": "O(Ge), which leaves", "length_ang": 1.8, "bond_order": 0.67, "charge": -0.92, "hydrogen_bonds_accepted": 1}, {"atoms": "Ge6–O7", "group": "OH", "length_ang": 1.786, "bond_order": 0.76, "charge": -0.87, "hydrogen_bonds_accepted": 0, "angle_from_the_leaving_atom": 120}, {"atoms": "Ge6–O8", "group": "OH", "length_ang": 1.786, "bond_order": 0.76, "charge": -0.87, "hydrogen_bonds_accepted": 0, "angle_from_the_leaving_atom": 114}, {"atoms": "Ge6–O9", "group": "OH₂", "length_ang": 2.008, "bond_order": 0.4, "charge": -0.7, "hydrogen_bonds_accepted": 0, "angle_from_the_leaving_atom": 92}, {"atoms": "Ge6–F11", "group": "F", "length_ang": 1.838, "bond_order": 0.52, "charge": -0.63, "hydrogen_bonds_accepted": 0, "angle_from_the_leaving_atom": 92}]}, {"point": "saddle 5", "what": "Between the two ends of its descents, H25 moves from O8 to O13 and H28 moves from F10 to O14.", "unstable_mode_per_cm": "511i", "that_mode_mostly_changes": ["O8–H25", "O13–H25"], "free_energy_at_25_C_kJ_per_mol": {"ωB97M-V": 16.8, "PBE0-D3(BJ)": 15.7, "r²SCAN-D4": -0.4, "LC-ωPBE-D3(BJ)": 18.6, "ωB97M-V in C-PCM": 21.5}, "energy_without_thermal_terms_by_ωB97M-V_kJ_per_mol": -55.4, "centre": "Ge6", "centre's_charge": 1.77, "centre's_neighbours": [{"atoms": "Ge6–O5", "group": "O(Ge), which leaves", "length_ang": 1.816, "bond_order": 0.64, "charge": -0.92, "hydrogen_bonds_accepted": 1}, {"atoms": "Ge6–O7", "group": "OH", "length_ang": 1.795, "bond_order": 0.73, "charge": -0.83, "hydrogen_bonds_accepted": 1, "angle_from_the_leaving_atom": 115}, {"atoms": "Ge6–O8", "group": "OH", "length_ang": 1.911, "bond_order": 0.51, "charge": -0.77, "hydrogen_bonds_accepted": 1, "angle_from_the_leaving_atom": 88}, {"atoms": "Ge6–O9", "group": "OH", "length_ang": 1.794, "bond_order": 0.75, "charge": -0.87, "hydrogen_bonds_accepted": 0, "angle_from_the_leaving_atom": 121}, {"atoms": "Ge6–F11", "group": "F", "length_ang": 1.878, "bond_order": 0.47, "charge": -0.63, "hydrogen_bonds_accepted": 1, "angle_from_the_leaving_atom": 90}], "other_changing_bonds": [{"atoms": "O8–H25", "length_ang": 1.245, "bond_order": 0.39}, {"atoms": "F10–H28", "length_ang": 1.231, "bond_order": 0.33}, {"atoms": "O13–H25", "length_ang": 1.175, "bond_order": 0.45}, {"atoms": "O14–H28", "length_ang": 1.131, "bond_order": 0.5}]}, "intermediate 1", "saddle 2", "intermediate 2", "saddle 3", "the products' complex"], "barrier_at_25_C_kJ_per_mol": {"ωB97M-V": 43.3, "PBE0-D3(BJ)": 43.3, "r²SCAN-D4": 33.8, "LC-ωPBE-D3(BJ)": 46.9, "ωB97M-V in C-PCM": 54.5}}, "net_reaction": {"about": "That bond's reaction with the neutral reagent, between separate molecules in the continuum with no explicit water, each at 1 mol/L but for water, which is pure. Against eight measured equilibria, ωB97M-V's net reactions are 28 kJ/mol (109%) too favourable for the four in which HF replaces a borate's OH, and 6 (47%) off on average for the rest. Against the NBS tables (Wagman et al., J. Phys. Chem. Ref. Data 11, Suppl. 2, 1982), ωB97M-V in SMD hydrates a lone HF 14 kJ/mol (43%) too weakly, and a water 4 kJ/mol (16%) too strongly, which by itself makes the side with HF too high.", "smiles": "F + [OH][Ge]([OH])([OH])[O][Ge]([OH])([OH])[OH] >> [OH][Ge]([OH])([OH])[F] + [OH][Ge]([OH])([OH])[OH]", "free_energy_at_25_C_kJ_per_mol": {"ωB97M-V": -29.3, "PBE0-D3(BJ)": -27.7, "r²SCAN-D4": -31.4, "LC-ωPBE-D3(BJ)": -28.6, "CCSD(T)": -25.0, "ωB97M-V in C-PCM": -22.6}, "energy_without_thermal_terms_by_ωB97M-V_kJ_per_mol": -16.0}, "other_saddles_or_held_points": {"about": "These are the structures' own B3LYP-D4 energies, with no thermal terms, above the reactants' complex. None is on the paths above.", "list": [{"between": ["the products' complex", "intermediate 1"], "is_a_saddle": true, "energy_kJ_per_mol": 45.5, "changing_bonds_ang": ["O–Ge 2.86"]}]}, "starts_in_the_search": 9461, "series": ["Ge–OGe(OH)₃, with OH or F on the centre, in which what changes is the number of F groups on the centre", "Ge(OH)₃ bound to a bridge or a halogen, in which what changes is the group that leaves", "M(OH)₃–OM(OH)₃, in which what changes is the element M", "Ge(OH)₃–OGe(OH)₃ with each etchant"], "structures_ang": {"the separate cluster": ["O -1.713 0.677 0.645", "Ge -0.489 -0.357 1.429", "O 0.066 0.239 2.997", "O -1.063 -1.975 1.843", "O 0.837 -0.387 0.258", "Ge 0.955 0.186 -1.424", "O 2.352 1.255 -1.607", "O -0.570 0.955 -1.904", "O 1.410 -1.136 -2.508", "H -2.595 0.633 1.051", "H 0.411 1.146 2.950", "H -1.401 -2.460 1.071", "H 2.268 2.072 -1.087", "H -1.192 0.974 -1.143", "H 0.725 -1.821 -2.571"], "the reactants' complex": ["O -2.867 -1.086 2.410", "Ge -1.550 -1.096 1.230", "O -1.553 -2.620 0.344", "O 0.057 -0.898 1.982", "O -1.928 0.292 0.196", "Ge -0.968 1.379 -0.815", "O -2.019 2.726 -1.272", "O -0.398 0.426 -2.209", "O 0.369 2.149 0.053", "F 2.187 1.097 -2.855", "F 2.663 0.958 -0.561", "O 1.953 -1.284 0.252", "O 0.397 1.613 2.767", "O 0.349 -2.117 -1.586", "H -2.796 -1.810 3.054", "H -0.899 -2.591 -0.397", "H 0.173 0.021 2.372", "H -2.897 2.436 -1.570", "H 0.453 0.764 -2.572", "H 1.247 1.731 -0.146", "H 2.445 1.037 -1.870", "H 2.280 -0.362 -0.066", "H 1.413 -1.680 -0.519", "H 1.266 -1.125 0.989", "H 0.336 1.957 1.845", "H -0.368 1.986 3.231", "H 0.623 -2.656 -2.344", "H 0.031 -1.248 -1.942"], "saddle 1": ["O -2.606 1.280 -1.060", "Ge -1.154 0.313 -1.208", "O -1.564 -1.040 -2.260", "O 0.207 1.173 -2.009", "O -0.562 -0.326 0.353", "Ge 0.368 0.485 1.660", "O 0.941 -0.686 2.864", "O 1.227 1.960 1.175", "O -0.902 1.340 2.619", "F 2.231 -0.436 0.586", "F 0.672 -2.804 -2.126", "O -0.031 -2.961 0.119", "O -2.536 2.882 1.065", "O 2.162 -0.639 -1.766", "H -2.577 1.910 -0.280", "H -0.822 -1.672 -2.361", "H 0.490 1.965 -1.519", "H 1.676 -1.197 2.484", "H 2.021 1.718 0.670", "H -1.468 0.729 3.117", "H 2.213 -0.573 -0.641", "H 0.374 -2.933 -1.073", "H 0.703 -3.192 0.712", "H -0.260 -2.012 0.318", "H -1.934 2.384 1.672", "H -2.083 3.721 0.890", "H 1.685 -1.484 -1.985", "H 1.527 0.093 -2.014"], "intermediate 1": ["O 3.099 1.542 -0.474", "Ge 1.469 1.377 0.199", "O 0.251 2.122 -0.903", "O 1.500 2.236 1.740", "O 0.948 -0.291 0.339", "Ge 1.321 -1.801 -0.727", "O 2.748 -0.979 -1.476", "O -0.324 -1.639 -1.500", "O 1.481 -2.855 0.718", "F -0.685 1.571 3.223", "F 1.619 -3.293 -1.798", "O -3.338 0.242 0.343", "O -1.627 0.510 -1.623", "O -1.177 -0.388 1.962", "H 3.272 0.713 -0.977", "H 0.198 3.091 -0.869", "H 0.699 2.064 2.287", "H 3.169 -1.547 -2.141", "H -0.458 -2.298 -2.200", "H 1.382 -2.317 1.520", "H -0.958 1.226 -1.352", "H -0.416 -0.438 1.319", "H -4.016 -0.437 0.191", "H -3.824 1.042 0.605", "H -1.099 -0.387 -1.604", "H -2.325 0.450 -0.895", "H -1.978 -0.214 1.415", "H -0.932 0.697 2.679"], "saddle 2": ["O 2.722 2.080 1.112", "Ge 1.521 1.773 -0.153", "O 2.210 1.882 -1.774", "O 0.299 2.999 0.172", "O 0.808 0.126 0.059", "Ge 0.384 -1.268 -1.235", "O 1.741 -0.692 -2.267", "O -1.264 -0.554 -1.370", "O 0.738 -2.497 0.029", "F -2.662 1.373 1.796", "F -0.050 -2.580 -2.471", "O -0.731 -2.603 2.339", "O -2.098 1.800 -0.518", "O -0.338 0.003 2.194", "H 3.552 1.598 0.963", "H 2.150 0.982 -2.185", "H -0.588 2.707 -0.144", "H 1.748 -1.161 -3.117", "H -1.812 -1.054 -1.997", "H 0.678 -3.382 -0.369", "H -2.485 1.571 0.815", "H 0.246 0.048 1.073", "H -0.189 -2.681 1.516", "H -0.221 -3.058 3.027", "H -1.812 0.923 -0.909", "H -2.803 2.154 -1.083", "H -0.545 -0.961 2.372", "H -1.199 0.473 2.125"], "intermediate 2": ["O 0.626 0.910 -2.961", "Ge -0.354 0.830 -1.493", "O -1.809 -0.193 -1.708", "O -0.981 2.397 -1.044", "O 0.621 0.121 -0.153", "Ge 1.492 -1.638 -0.170", "O 0.167 -2.226 0.916", "O 1.222 -1.617 -1.945", "O 2.915 -0.857 0.575", "F 2.273 -3.307 -0.209", "F 0.439 1.183 1.964", "O -2.212 -1.297 0.667", "O -2.118 0.682 2.230", "O 0.441 3.598 0.873", "H 0.264 -3.172 1.113", "H -1.694 -0.873 -2.394", "H -0.412 2.894 -0.386", "H -1.287 -1.721 0.788", "H 1.486 -2.455 -2.359", "H 3.596 -1.522 0.766", "H -2.196 -0.924 -0.266", "H 1.096 0.054 -3.034", "H -2.226 -0.470 1.311", "H 0.545 0.609 0.838", "H -1.159 0.945 2.187", "H -2.614 1.441 1.883", "H 0.539 2.762 1.392", "H 1.341 3.847 0.615"], "saddle 3": ["O 1.190 1.180 -3.214", "Ge 0.270 1.071 -1.701", "O -1.031 -0.092 -1.948", "O -0.569 2.592 -1.305", "O 1.374 0.532 -0.420", "Ge 1.816 -2.014 0.087", "O 1.816 -1.460 1.747", "O 0.168 -2.204 -0.593", "O 3.090 -1.546 -1.044", "F 2.299 -3.704 0.317", "F 0.920 0.977 2.046", "O -1.929 -1.671 1.157", "O -1.485 0.663 2.165", "O -2.513 2.452 0.617", "H 1.479 -0.533 1.897", "H -0.752 -0.945 -1.543", "H 0.013 3.370 -1.274", "H -1.184 -1.912 0.560", "H 0.063 -3.053 -1.057", "H 3.012 -0.592 -1.222", "H -1.945 -2.360 1.839", "H 1.965 1.761 -3.142", "H -1.667 -0.263 1.776", "H 1.158 0.870 0.500", "H -0.444 0.819 2.130", "H -1.926 1.353 1.552", "H -3.331 2.160 0.186", "H -1.853 2.551 -0.111"], "the products' complex": ["O -2.105 1.855 0.668", "Ge -0.411 2.286 0.447", "O 0.163 2.127 -1.246", "O -0.208 4.012 0.798", "O 0.579 1.191 1.414", "Ge -1.347 -2.100 0.384", "O 0.200 -1.541 1.101", "O -2.374 -3.319 1.198", "O -1.801 -1.365 -1.219", "F -0.475 -3.437 -0.504", "F -2.324 -0.725 1.256", "O 2.096 -1.286 -0.781", "O 3.075 0.970 0.492", "O 0.284 -0.251 -2.270", "H -2.211 0.895 0.882", "H -0.184 2.811 -1.843", "H -0.634 4.272 1.632", "H 0.184 -0.582 1.336", "H -3.009 -2.878 1.785", "H -2.449 -0.651 -1.098", "H 1.537 1.169 1.123", "H -0.565 -0.708 -1.927", "H 2.548 -2.097 -1.063", "H 1.474 -1.540 -0.045", "H 2.920 0.131 0.002", "H 3.738 0.753 1.165", "H 1.062 -0.694 -1.765", "H 0.238 0.704 -1.922"], "saddle 4": ["O -1.561 2.979 -1.308", "Ge -1.536 1.333 -0.698", "O -1.751 1.241 1.077", "O -2.966 0.431 -1.243", "O -0.077 0.471 -1.198", "Ge 1.413 0.001 -0.358", "O 0.858 -1.486 0.517", "O 1.940 0.998 1.014", "O 2.635 -0.609 -1.495", "F 0.849 3.740 -2.001", "F 2.248 2.045 -1.376", "O -1.387 -1.324 1.647", "O -3.116 -2.074 -0.080", "O 2.719 -2.485 2.193", "H -0.654 3.293 -1.577", "H -1.172 1.856 1.559", "H -3.104 0.480 -2.204", "H -0.446 -1.439 1.205", "H 2.298 1.832 0.662", "H 2.670 -1.579 -1.442", "H -3.132 -1.241 -0.609", "H 1.529 2.913 -1.702", "H -1.549 -0.335 1.612", "H -2.074 -1.715 0.983", "H 3.166 -1.756 2.653", "H -2.786 -2.757 -0.684", "H 1.555 -1.858 1.123", "H 3.431 -2.952 1.728"], "intermediate 3": ["O -1.296 2.016 -0.267", "Ge -1.688 0.381 -0.818", "O -3.393 0.009 -0.514", "O -1.384 0.177 -2.549", "O -0.838 -0.831 0.164", "Ge 0.721 -1.703 -0.060", "O 1.219 -2.216 -1.697", "O 1.753 -1.735 1.397", "O 1.707 -0.009 -0.496", "F 0.263 0.857 3.549", "F -0.055 -3.324 0.328", "O 1.034 1.918 1.181", "O 1.246 0.917 -2.964", "O -1.406 -0.711 2.805", "H -0.463 2.042 0.267", "H -3.999 0.633 -0.945", "H -0.467 0.457 -2.788", "H 0.892 -3.112 -1.875", "H 1.535 -2.512 1.936", "H 1.566 0.347 -1.418", "H -1.280 -0.789 1.823", "H 1.521 0.738 0.146", "H 1.602 2.697 1.287", "H 0.833 1.591 2.087", "H 1.744 0.469 -3.666", "H 1.406 1.866 -3.097", "H -2.305 -0.369 2.933", "H -0.467 0.195 3.251"], "saddle 5": ["O -0.563 -0.803 3.409", "Ge 0.676 -0.628 2.153", "O 1.651 0.848 2.366", "O 1.897 -1.900 2.148", "O -0.111 -0.559 0.568", "Ge -1.585 0.413 0.145", "O -2.487 -0.186 -1.286", "O -0.484 1.483 -0.992", "O -2.035 1.876 1.080", "F 2.967 0.279 -1.668", "F -2.602 -0.644 1.318", "O -0.701 -0.985 -3.258", "O 1.755 1.946 -0.202", "O 1.264 -1.351 -1.558", "H -1.446 -0.839 2.986", "H 1.233 1.494 2.961", "H 1.528 -2.776 1.942", "H -3.171 -0.824 -1.025", "H -0.921 2.287 -1.313", "H -2.660 1.642 1.785", "H 2.322 1.313 -0.756", "H 0.774 -1.116 -0.718", "H -1.416 -0.741 -2.622", "H -1.002 -1.803 -3.684", "H 0.656 1.755 -0.570", "H 1.802 1.627 0.733", "H 0.573 -1.227 -2.287", "H 2.086 -0.580 -1.654"]}, "run_times": ["search by a learned potential (OrbMol-v2) plus a model of solvation (28 atoms): 816 s on 32 vCPUs (AMD EPYC).", "convergence of saddles, with the descents to their ends, by B3LYP-D4 in C-PCM water, in PySCF, 6 runs (28 atoms): 620 to 1,184 s each on 16 vCPUs (AMD EPYC, Intel Xeon).", "relaxation of the lowest candidates by B3LYP-D4 in C-PCM water, in PySCF, 7 runs (28 atoms): 62 to 707 s each on 16 vCPUs (AMD EPYC, Intel Xeon).", "vibrations by B3LYP-D4 in C-PCM water, in PySCF, 10 runs (28 atoms): 771 to 1,323 s each on 32 vCPUs (AMD EPYC, Intel Xeon).", "def2-TZVPD single points in PySCF, in four functionals in SMD water, and in ωB97M-V also in C-PCM and a vacuum, 13 runs (28 atoms): 650 to 1,500 s each on 8 vCPUs (AMD EPYC).", "search by a learned potential (OrbMol-v2) plus a model of solvation, 3 runs (13 to 15 atoms): 130 to 165 s each on 16 vCPUs (AMD EPYC).", "relaxation of the lowest candidates by B3LYP-D4 in C-PCM water, in PySCF (15 atoms): 366 s on 8 vCPUs (Intel Xeon).", "vibrations by B3LYP-D4 in C-PCM water, in PySCF (15 atoms): 256 s on 16 vCPUs (AMD EPYC).", "relaxation of the lowest candidates by B3LYP-D4 in C-PCM water, in PySCF, 5 runs (2 to 13 atoms): 12 to 132 s each on 4 vCPUs (AMD EPYC, Intel Xeon).", "vibrations by B3LYP-D4 in C-PCM water, in PySCF, 5 runs (2 to 13 atoms): 7 to 180 s each on 4 vCPUs (AMD EPYC).", "def2-TZVPD single points in PySCF, in four functionals in SMD water, and in ωB97M-V also in C-PCM and a vacuum, 6 runs (2 to 15 atoms): 11 to 336 s each on 4 vCPUs (AMD EPYC).", "search by a learned potential (OrbMol-v2) plus a model of solvation, 3 runs (2 to 9 atoms): 11 to 198 s each on 4 vCPUs (AMD EPYC, Intel Xeon)."]}